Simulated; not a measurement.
{"formula": "C7H11ClN2OS", "space_group": "C2", "property": "refractive index and optical absorption", "method": {"name": "r²SCAN+rVV10 by independent particles, moved to HSE06's gap, without excitons, local fields, phonons or spin–orbit coupling", "program": "dft", "known_error": "In our tests on three crystals of molecules or rare-gas atoms the refractive index was 6 to 9% too high, partly because their relaxed cells are denser than the measured ones."}, "notes": ["Local fields, which are strong in a molecule or a molecular ion, would lower the index most along its bonds, and can halve the birefringence, though they hardly changed a carbonate's.", "The onsets rest on HSE06's gap, which is too narrow in such crystals, and leave out excitons, which lower a real edge and so take back much of that error, or reverse it. In our two tests, that gap lay 0.3 and 0.4 eV above the measured edge of absorption.", "Coordinates of k are in the reciprocal axes of the conventional cell.", "The remaining notes are on the crystal's structure and ground state.", "In a crystal of molecules, the gap in r²SCAN+rVV10 was typically 35 to 45% narrower than by G₀W₀ in our tests."], "structure": {"cell": {"a": 17.075, "b": 8.317, "c": 6.54, "beta": 95.16}, "sites": [["C", "4c", 0.0306, 0, 0.2391], ["C", "4c", 0.029, 0.163, 0.2381], ["C", "4c", 0.0771, 0.3745, 0.7474], ["C", "4c", 0.0721, 0.7822, 0.7396], ["C", "4c", 0.0922, 0.0766, 0.7294], ["C", "4c", 0.1655, 0.3786, 0.8068], ["C", "4c", 0.2091, 0.2768, 0.6621], ["H", "4c", 0.0205, 0.7051, 0.74], ["H", "4c", 0.046, 0.4406, 0.8594], ["H", "4c", 0.064, 0.4295, 0.5961], ["H", "4c", 0.0776, 0.9146, 0.2282], ["H", "4c", 0.0744, 0.2513, 0.2225], ["H", "4c", 0.1016, 0.7594, 0.601], ["H", "4c", 0.112, 0.7582, 0.8763], ["H", "4c", 0.1681, 0.4089, 0.1005], ["H", "4c", 0.1845, 0.5037, 0.7877], ["H", "4c", 0.193, 0.3109, 0.5028], ["H", "4c", 0.2275, 0.7857, 0.3034], ["O", "4c", 0.185, 0.3242, 0.0088], ["N", "4c", 0.0479, 0.2091, 0.7435], ["N", "4c", 0.0452, 0.948, 0.742], ["S", "4c", 0.1906, 0.0632, 0.6965], ["Cl", "4c", 0.1127, 0.5771, 0.268]], "relaxed_in": "r²SCAN+rVV10", "starting_structure": "a measured one from the Crystallography Open Database"}, "values": {"refractive_index_at_long_wavelengths": 1.71, "electronic_permittivity": 2.91, "refractive_index_at_589_nm": 1.74, "refractive_index_at_589_nm_by_polarisation": {"nearly perpendicular to the ab plane": 1.59, "along b": 1.78, "at 7° from a": 1.83}, "birefringence_at_long_wavelengths": 0.218, "birefringence_at_589_nm": 0.247, "abbe_number": 32, "onset_of_direct_absorption_at_1_per_μm_eV": 5.06, "onset_above_band_gap_eV": 0.05, "onset_of_direct_absorption_at_10_per_μm_eV": 5.06, "direct_absorption_at_589_nm_per_μm": 0, "efficiency_of_an_ideal_solar_cell_0.5_μm_thick_by_direct_absorption_percent": 0.0}, "ground_state": {"method": "r²SCAN+rVV10", "program": "dft", "energy_above_hull_meV_per_atom": 208, "magnetic_order": "none"}, "notes_on_the_results": {"notes": ["Every transition is moved up by 0.86 eV, which makes the least direct gap 5.06 eV, as in HSE06. The band gap in HSE06 is 5.01 eV, and without phonons nothing is absorbed between the two.", "The transition across r²SCAN+rVV10's least direct gap, at a point near k = (0.69, 0, 0.15), is weak: its Kane energy 2|p|²/m is 0.49 eV, as a mean over polarisations. The first transition at that point whose mean Kane energy is 1 eV or more lies 0.11 eV higher. But absorption is strong just above that gap, so the transition across the least direct gap doesn't describe the edge.", "Some polarisation reaches 1 per μm at 5.06 eV, and at 5.63 eV all of them do, a spread of 0.57 eV. The first polarisation lies at 4° from a and the last at 16° from c, 84° apart.", "Up to 12 eV, the mean ε₂, smoothed by 0.1 eV, has 6 peaks, of which the lowest in energy and the most prominent are 2.9 at 5.2 eV, 1.4 at 6.1 eV, 2.2 at 7.4 eV and 2.6 at 8.6 eV."]}, "run_times": {"this_property": ["HSE06 single point with band energies (46 atoms, 15 k-points, bands at 6 k-points): 43 s on 16 vCPUs (Intel Xeon).", "r²SCAN+rVV10 single point with independent-particle optics (46 atoms, 48 k-points, 180 bands, k·p interpolation between the k-points): 45 s on 16 vCPUs (AMD EPYC).", "r²SCAN+rVV10 single point with independent-particle optics (46 atoms, 48 k-points, 1 k-point for the optics, 70 empty bands): 23 s on 16 vCPUs (AMD EPYC).", "Together these used 30 vCPU-minutes."]}}